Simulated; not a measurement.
{"formula": "Sr2IrO5", "space_group": "Pnma", "property": "vacancy", "of": {"defect": "Sr vacancy", "site": ["Sr", "4c", 0.0199, 0.25, 0.2136], "charge": 0}, "method": {"name": "r²SCAN supercell, relaxed in a fixed cell", "program": "dft", "known_error": "In 25 pure metals the vacancy's energy was 0.3 eV from the measured one on average and up to 1.1 eV off, and five vacancies other than O's in compounds with a gap were 0.2 to 1.1 eV too low; no alloy or metallic compound was checked, and of magnetic compounds only two oxides, whose O vacancies were 0.3 and 0.9 eV too high."}, "notes": ["It is in an antiferromagnetic supercell of 128 atoms that repeats every 13.1 Å.", "In the compound the chemical potential of Sr is at most its element's, and wherever it is lower, the vacancy costs less by as much.", "Only the neutral defect was calculated, though in a crystal with a gap a charged one may cost less.", "An element's sites are numbered in the order in which the structure lists them.", "The values leave out spin–orbit coupling.", "The remaining notes are on the crystal's structure and ground state.", "With spin–orbit coupling a gap in r²SCAN is usually too narrow, so it needn't be nearer the real one than the gap without.", "The magnetic orders were compared without spin–orbit coupling, which is strong on Ir, and can change which is lowest.", "r²SCAN can choose the wrong magnetic order, or give one to a crystal that really has none."], "caution": "Some of these results are doubtful; see the notes after them.", "values": {"formation_energy_with_its_atom_put_in_its_element_eV": 8.16, "the_same_with_no_atom_moved_eV": 9.13, "element_as": "fcc Sr (space group Fm-3m, ferromagnetic in r²SCAN, unlike the real metal; the moments lower that metal by about 8 meV per Sr atom)", "change_of_net_moment_muB": 0.2}, "structure": {"cell": {"a": 7.161, "b": 5.487, "c": 11.016}, "sites": [["Sr", "4c", 0.0199, 0.25, 0.2136], ["Sr", "4c", 0.3316, 0.25, 0.9184], ["Ir", "4c", 0.3205, 0.25, 0.5614], ["O", "4a", 0, 0, 0], ["O", "4c", 0.2139, 0.25, 0.3971], ["O", "4c", 0.4581, 0.25, 0.7069], ["O", "8d", 0.1623, 0.0014, 0.6127]], "relaxed_in": "r²SCAN", "starting_structure": "a calculated one from the Alexandria database"}, "ground_state": {"method": "r²SCAN", "program": "dft", "energy_above_hull_meV_per_atom": 2, "magnetic_order": "antiferromagnetic"}, "notes_on_the_results": {"notes": ["Another defect let the crystal relax to a form that is 4 meV per atom lower, so the crystal is unstable at 0 K.", "Of the sites that DFT relaxed, the cheapest is Sr1.", "Relaxing moves the nearest atoms: 10 O by between 0.02 Å inwards and 0.25 Å outwards.", "The crystal's gap in r²SCAN is 0.78 eV, and the vacancy leaves 1.0 empty states in it, about 0.6 eV above the valence band, and 2.0 empty states about 0.1 eV above the valence band. Further empty levels lie down to about 0.2 eV under the conduction band.", "Many real oxides, nitrides and halides trap a hole on one or two anions beside a cation's vacancy, and a functional without exact exchange tends to spread it. So such a vacancy's empty levels may lie much deeper in the gap, and nothing here shows that it is a shallow acceptor.", "The vacancy is set against the supercell relaxed without it, which lies 0.03 eV under the undistorted crystal. A learned potential (PET-OMat) finds the crystal itself ready to distort, as DFT does, so DFT started from the undistorted crystal. There was no general search for other minima, and one may be lower. Eight further starting structures for DFT had a new bond between two of the vacancy's anions. Those gave no clearly lower form. Also relaxed: Sr2 from the undistorted crystal, 0.03 eV higher (its largest move is O's 0.53 Å); Sr1 from a starting structure with bonded anions, 0.68 eV higher (its largest move is O's 1.19 Å and its shortest new contact is O–O at 1.47 Å); Sr1 from a starting structure with bonded anions, 0.72 eV higher (its largest move is O's 1.60 Å and its shortest new contact is O–O at 1.46 Å); Sr1 from a starting structure with bonded anions, 1.17 eV higher; Sr2 from a starting structure with bonded anions, 1.31 eV higher; Sr2 from a starting structure with bonded anions, 1.43 eV higher; Sr1 from a starting structure with bonded anions, 1.48 eV higher; Sr2 from a starting structure with bonded anions, 1.58 eV higher; Sr2 from a starting structure with bonded anions, 2.00 eV higher.", "The remaining notes are on the crystal's structure and ground state.", "The ground state's band edges weren't searched for again with spin–orbit coupling, so its gap with that may be too wide.", "Without a U, the gap in r²SCAN of a compound with moments on an open d shell can be several times too narrow."]}, "run_times": {"this_property": ["The learned potential PET-OMat, relaxations of a supercell with a vacancy (127 atoms, 2 defect positions): 4.4 min on 16 vCPUs (AMD EPYC).", "r²SCAN relaxation in a fixed cell, 11 runs (9 k-points, spin-polarised): from 3.9 min (128 atoms, 6 steps) to 16 min (127 atoms, 16 steps) on 16 vCPUs (Intel Xeon), summing to 1.8 h.", "r²SCAN single point, 6 runs (spin-polarised): from 2.4 min (127 atoms, 9 k-points) to 7.8 min (127 atoms, 3×3×3 k-mesh) on 16 vCPUs (Intel Xeon), summing to 28 min.", "r²SCAN single point, 2 runs (32 atoms, spin-polarised): 90 s (36 k-points) and 1.7 min (108 k-points) on 4 vCPUs (Intel Xeon 6975P-C).", "Together these used 38 vCPU-hours.", "Its runs, timed or not, include those on the perfect crystal, but not any shared ones behind its element's energy."]}}